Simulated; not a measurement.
{"property": "capture of carriers at a defect's level", "host": "β-Ga₂O₃", "formula": "Ga2O3", "space_group": "C2/m", "defect": "C on a site of O next to F on a site of O", "symbol": "C_O–F_O", "level": "(+1/0)", "lies_on": "site 1 of O's 3 kinds (3 Ga at a mean 1.91 Å in the crystal) and site 3 of O's 3 kinds (3 Ga at a mean 1.87 Å in the crystal)", "series": ["Capture at the levels of C_O–F_O in β-Ga₂O₃", "Capture at the (+1/0) level of C_O in β-Ga₂O₃, alone and with a neighbouring defect", "Capture at the (+1/0) level of F_O in β-Ga₂O₃, alone and with a neighbouring defect"], "method": "Every value is calculated by DFT, and not measured, in our plane-wave PAW DFT code. Each is under its method's name: the screened hybrid HSE06; DD-r²SCAN, which is r²SCAN with a share of 1/ε∞ = 0.265 of unscreened exact exchange; the middle-range hybrid HISS; or plain r²SCAN, whose gap is too narrow. The cell has 170 sites, on r²SCAN's lattice, with one mean-value k-point and smooth cutoffs centred on 510 eV (HSE06 and HISS) and 570 eV (DD-r²SCAN and r²SCAN). Each charge's start came from a search of many sites, shapes and spins in r²SCAN and HSE06, on an earlier build. HSE06 relaxed those starts. To find two states that a downhill path joins, one charge's structure is then given the other charge and relaxed. Each method relaxed both states at those spins, and followed each along the line through the minima, with closed shells kept unpolarised. Lower electronic states were searched for at both minima's structures, and not at the other points. The points take a looser SCF tolerance than the default, which moved a test's energy by under 0.2 meV. Where the carrier leaves its orbital on the defect, the difference of the two curves is extended as a straight line. Levels have Kumagai and Oba's correction (Phys. Rev. B 89, 195205), and count from that method's own band edges. The ions beyond the cell are added, as a second vibration that a point charge displaces, to the relaxation energies, Huang–Rhys factors, light, barriers and cross-sections. Cross-sections follow Alkauskas, Yan and Van de Walle (Phys. Rev. B 90, 075202), on each method's anharmonic curves. All take HSE06's electron–phonon coupling with the bands within 26 meV of the edge, uncorrected for the cell's charge, and a point charge's Sommerfeld factor at HSE06's harmonic mean mass. That analysis is by our own code. There is no spin–orbit coupling, dispersion term, vibrational entropy or narrowing of the gap by vibrations.", "lab_check": {"result": "This kind missed most of the marks that were set before it was compared with measurements. Only its levels passed. The figures are HSE06's, mostly for Si, Ge and GaN, and no gate oxide or silicon nitride was checked.", "levels": "Passed in HSE06 and DD-r²SCAN, and missed in the other two. 55 of 57 were found, and missed by 0.13 eV on average (10% of the gap), and by up to 0.67. DD-r²SCAN's missed by 0.13, HISS's by 0.18 and r²SCAN's by 0.28. Differences within a host missed by 0.14 eV, which is 90% of their mean size, though those over 0.2 eV had the right sign in 93% of pairs. The only three in oxides (Ga₂O₃ and ZnO) were all about 0.4 eV too shallow (34 to 71% of their depth). HSE06's gaps of GaN and AlN are 8% too narrow, and the other hybrids' 5 to 16% too wide. Oxides' gaps may be further off.", "relaxation_energies": "Missed. 20 were too large by 0.17 eV on average (53% of the measured mean), as an offset and not a factor, and the other hybrids' were larger still. In GaN about 0.07 eV of that comes from how the measured ones are defined. Changes within a host were good to 28%, and those over 0.1 eV had the right sign in 96% of pairs. Ten phonon energies were 37% too low, largely as they leave out the ions beyond the cell.", "light": "Missed. All 16 energies were too low, by 0.45 eV on average (17%; DD-r²SCAN's missed by 12% and HISS's by 11%) and by up to 1.3 in ZnO, though changes over 0.2 eV within a host all had the right sign. Ten widths in GaN were within 11% on average, but their order was unreliable.", "cross_sections": "Missed badly. 30 of 44 got a value. The 16 that release under three times their relaxation energy were off by a median factor of 10, and by up to 10⁵. The other 14 were off by a median factor of about 6,000, and by up to 10¹⁰ or more, nearly all too low, as were all 7 at attractive centres.", "barriers": "Missed. The cross-sections' own had a value for only 11, which missed by 0.02 eV on average, or as much as their size. Of the 16 classical barriers on the curves, 8 were under 0.1 eV, and the rest were 0.12 to 2.3 eV. So a high barrier or a small cross-section here doesn't show that the real capture is slow."}, "known_error": "A random sample, of 69 levels of 25 defects, was repeated in HSE06 in a cell about twice as large, at one k-point. In gaps over 2 eV the levels moved by 0.3% of the gap on average, the relaxation energies by 1.5% of their mean and the barriers by 5% of theirs. In narrower gaps those were 1.3%, 7% and 27%, the last mostly in a few cases. Cross-sections typically moved under twofold, but at worst by over 10⁵ (in Ge). By the later, fuller set of those repeats, about one in nine distances between the minima, and one in seven Huang–Rhys factors, moved by 10% or more. Searching 26 crossings in all coordinates changed their barriers by about 20% of their mean, and lowered 5 by over 0.1 eV. In a small cell, VASP's HSE06 repeated 172 sums of the two relaxation energies to 0.3% of their mean in the wider gaps, and to 0.5% in the narrower. In one more it ended in another electronic state, and was 55% higher. A barrier that rests on an extended curve is rough. Searching 61 defects again, with three times the random moves, found a lower state at 7 of their 183 stable charges (4%).", "definitions": "Q is the mass-weighted distance along the straight line from the higher charge's minimum (x = 0) to the lower's (x = 1). A charge's relaxation energy is its energy at the other's structure above its own minimum. Its phonon energy is from the cell's curvature along Q about that minimum, and its Huang–Rhys factor counts the phonons in its relaxation. A barrier on the curves is the least classical energy at which the two states meet, with the carrier at its band's edge. Tunnelling or a crossing off the line can make a real activation energy far lower, and a repulsive centre's field adds to it. Marcus's is (released − λ)²/4λ, for the mean relaxation energy λ, where the two are within twofold. A capture is inverted if it releases more than the final charge's relaxation energy. Light's energies are vertical ones, between the level and that band's edge. They're given where they lie in the gap and both charges keep the carrier on the defect, and don't show that it glows. A width is at half height, for a Gaussian. It takes one vibration along the line for all those in the cell, and so is narrower than they would give wherever soft and stiff ones both take part. A cross-section is for direct capture by many phonons alone, into one final structure, and is the coefficient over √(3kT/m), with the density-of-states mass. It leaves out capture through excited or hydrogen-like states, other vibrations, Auger capture and light, so a real one can be far larger. The carrier is taken to be in its band, though many oxides trap holes by themselves. A host's atom between the sites, with an empty site beside it, has sometimes just swung aside by about 1 Å, with its bonds whole. A small v is a vacancy.", "notes_with_values_in_HSE06_unless_they_name_another_method": ["In this host HSE06 traps a hole with no defect, about 0.24 eV from its band's edge. So a defect binds one only by as much as its level is deeper than that.", "Some of these results are doubtful; see the notes after them."], "band_gap_eV": {"HSE06": 4.21, "DD-r²SCAN": 5.54, "HISS": 5.39, "r²SCAN": 3.02}, "level_above_valence_band_eV": {"HSE06": 3.21, "DD-r²SCAN": 3.67, "HISS": 3.76, "r²SCAN": 2.13}, "distance_between_the_minima_u½Å": {"HSE06": 4.2, "DD-r²SCAN": 4.15, "HISS": 4.25, "r²SCAN": 4.04}, "longest_move_of_an_atom_Å": {"HSE06": 0.64, "DD-r²SCAN": 0.61, "HISS": 0.62, "r²SCAN": 0.61}, "part_of_each_relaxation_energy_from_ions_beyond_the_cell_eV": 0.3, "states": [{"charge": 1, "net_spin_μB": 0, "structure_in_HSE06": "One C lies 0.60 Å from a 3-fold site of O, with 1 O at 1.58 Å and 3 Ga at 1.94 to 1.95 Å. One F lies on a 3-fold site of O, with 3 Ga at 1.90 to 2.28 Å. Those two atoms are 3.21 Å apart.", "relaxation_energy_eV": {"HSE06": 1.68, "DD-r²SCAN": 1.6, "HISS": 1.71, "r²SCAN": 1.39}, "phonon_energy_meV": {"HSE06": 73, "DD-r²SCAN": 68, "HISS": 74, "r²SCAN": 63}, "Huang_Rhys_factor": {"HSE06": 23.0, "DD-r²SCAN": 23.0, "HISS": 23.0, "r²SCAN": 21.0}}, {"charge": 0, "net_spin_μB": 1, "structure_in_HSE06": "One C lies on a 3-fold site of O, with 3 Ga at 1.87 to 1.89 Å. One F lies on a 3-fold site of O, with 3 Ga at 1.89 to 2.41 Å. Those two atoms are 2.99 Å apart.", "relaxation_is_a_rough_one_from_an_extended_curve_in": "HSE06, DD-r²SCAN, HISS and r²SCAN", "relaxation_energy_eV": {"HSE06": 2.93, "DD-r²SCAN": 3.42, "HISS": 3.63, "r²SCAN": 2.37}, "phonon_energy_meV": {"HSE06": 34, "DD-r²SCAN": 36, "HISS": 36, "r²SCAN": 34}, "Huang_Rhys_factor": {"HSE06": 80.0, "DD-r²SCAN": 90.0, "HISS": 95.0, "r²SCAN": 64.0}}], "electron_capture": {"reaction": "C_O–F_O(+1) + e⁻ → C_O–F_O(0)", "centre": "attractive", "energy_released_eV": {"HSE06": 1.0, "DD-r²SCAN": 1.87, "HISS": 1.63, "r²SCAN": 0.89}, "barrier_rests_on_an_extended_curve_in": "DD-r²SCAN, HISS and r²SCAN", "barrier_on_the_curves_eV": {"r²SCAN": "0.2 to 0.3, by where the extension begins"}, "Marcus's_barrier_eV": {"HSE06": 0.19, "r²SCAN": 0.13}, "absorbed_light_that_frees_the_carrier_eV": {"HSE06": 2.68, "DD-r²SCAN": 3.47, "HISS": 3.34, "r²SCAN": 2.28}, "doubts_on_the_cross_section": "The coupling along the line is very weak, as it is where symmetry forbids it, so other vibrations, or a band just past the edge, may carry the capture. An attractive centre often captures much faster through its hydrogen-like states.", "direct_multiphonon_cross_section_at_300_K_cm²": {"HSE06": 3e-24, "DD-r²SCAN": 1.1e-20, "HISS": 1.1e-22}, "its_range_among_the_hybrids_in_decades": 3.6, "in_HSE06": {"coupling_eV_per_u½Å": 0.0007, "coupling_taken_at": "C_O–F_O(0)", "Sommerfeld_factor_at_300_K": 7.7, "coefficient_at_300_K_cm³_per_s": 6.8e-17, "cross_section_cm²": {"150 K": "under 1e-24", "450 K": 2.6e-22}}}, "hole_capture": {"reaction": "C_O–F_O(0) + h⁺ → C_O–F_O(+1)", "centre": "neutral", "energy_released_eV": {"HSE06": 3.21, "DD-r²SCAN": 3.67, "HISS": 3.76, "r²SCAN": 2.13}, "barrier_on_the_curves_eV": {"HSE06": "not found, as the level stops moving", "DD-r²SCAN": "not found, as the level stops moving", "HISS": "not found, as the level stops moving", "r²SCAN": "not found, as the level stops moving"}, "Marcus's_barrier_eV": {"HSE06": 0.09, "r²SCAN": 0.01}, "emitted_light_eV": {"HSE06": 1.53, "DD-r²SCAN": 2.07, "HISS": 2.05, "r²SCAN": 0.74}, "its_width_at_0_K_eV": {"r²SCAN": 0.4}, "no_cross_section": "The curves give none."}, "agreement_between_methods": {"the_level_lies": {"in the gap's upper half": "HSE06, DD-r²SCAN, HISS and r²SCAN"}, "the_electron's_capture_is": {"not inverted": "HSE06, DD-r²SCAN, HISS and r²SCAN"}, "the_hole's_capture_is": {"inverted": "HSE06, DD-r²SCAN, HISS and r²SCAN"}, "range_of_λ_among_the_hybrids_as_percent_of_its_mean": 15}, "atoms_in_HSE06": {"orbital_that_takes_the_carrier": "By Löwdin's projections at x = 0.5 and one k-point, which can make like atoms differ, it has 64% on C1 (mostly p) and 14% on O1 (mostly p), and 2% on the half of the atoms that is furthest from the defect.", "bonds_and_near_distances_that_change_most_Å_from_+1_to_0": ["O1–C1 1.576 → 2.810", "Ga8–O1 2.246 → 1.954", "Ga7–O1 1.970 → 1.836", "Ga6–O1 1.965 → 1.840", "Ga4–C1 1.954 → 1.883", "Ga2–C1 1.941 → 1.873"], "columns": "atom | place at x = 0, in Å from the defect's middle | move to x = 1, in Å | moments at x = 0 and 1, in μB | Bader charges likewise", "nearest_atoms": ["C1 | -1.16 0.79 0.78 | 0.14 -0.02 -0.62 | 0.00 0.66 | -0.82 -1.29", "F1 | 1.16 -0.79 -0.78 | 0.09 -0.11 -0.05 | 0.00 0.00 | -0.81 -0.81", "O1 | -1.50 0.79 2.32 | -0.20 0.00 0.57 | 0.00 0.04 | -1.20 -1.33", "Ga1 | 0.61 -0.74 -2.60 | -0.01 0.00 0.01 | 0.00 0.01 | 2.01 2.01", "Ga2 | -2.07 -0.72 -0.04 | -0.01 -0.03 -0.07 | 0.00 0.06 | 1.79 1.78", "Ga3 | -2.08 2.31 -0.03 | 0.01 0.01 -0.08 | 0.00 0.05 | 1.78 1.77", "Ga4 | 0.78 0.97 0.63 | 0.01 0.02 -0.03 | 0.00 0.05 | 1.84 1.81", "Ga5 | 0.76 -2.38 0.64 | -0.02 0.02 0.01 | 0.00 0.00 | 2.06 2.06", "Ga6 | -0.67 -0.79 3.15 | -0.05 0.05 0.05 | 0.00 0.01 | 1.97 1.98", "Ga7 | -0.69 2.37 3.18 | -0.05 -0.04 0.04 | 0.00 0.01 | 1.97 1.98", "Ga8 | -3.73 0.79 2.51 | 0.11 0.00 0.06 | 0.00 0.00 | 2.03 2.04"]}, "curves_in_HSE06": {"columns": "x | Q in u½Å | the cell's energy in eV above its own minimum, of C_O–F_O(+1) | of C_O–F_O(0). Brackets mark a point that the curve leaves out, as one charge's electrons are changing their state there or before it, and a dash one that wasn't obtained.", "points": ["-0.34 | -1.42 | 2.690 | (4.049)", "-0.28 | -1.16 | 1.457 | (2.821)", "-0.20 | -0.84 | 0.610 | (1.977)", "-0.17 | -0.73 | 0.423 | (1.791)", "0.00 | 0.00 | 0.000 | (1.365)", "0.17 | 0.70 | 0.162 | (1.494)", "0.33 | 1.40 | 0.446 | 1.289", "0.50 | 2.10 | 0.721 | 0.704", "0.67 | 2.80 | 0.958 | 0.298", "0.83 | 3.50 | 1.171 | 0.071", "1.00 | 4.20 | 1.385 | 0.000", "1.23 | 5.17 | 1.736 | 0.129", "1.50 | 6.31 | 2.303 | 0.596", "1.77 | 7.44 | 3.103 | 1.410", "2.04 | 8.58 | 4.201 | 2.618"]}, "host_crystal": {"primitive_cell_Å": ["0.0000 3.0398 0.0000", "-1.3888 0.0000 5.6410", "6.1283 -1.5199 0.0022"], "supercell_matrix": [[-2, -2, -1], [-4, 1, 0], [1, -1, -2]], "nearest_image_Å": 12.6, "means_over_directions_in_r²SCAN": {"optical_permittivity": 3.78, "static_permittivity": 11.0, "mean_longitudinal_optical_phonon_meV": 80}, "masses_of_one_band_and_valley_in_HSE06": {"electron": {"density_of_states": 0.27, "harmonic_mean": 0.27}, "hole": {"density_of_states": 3.7, "harmonic_mean": 3.6}}}, "notes_on_the_results": {"notes_with_values_in_HSE06_unless_they_name_another_method": ["C_O–F_O(0) is never the lowest charge (a negative U), by at least 0.08 eV: +1 and -1 are equal at 3.14 eV from the valence band's edge, though their lowest states and its own aren't all on one kind of site.", "When the lowest C_O–F_O(+1) was given an electron, a carrier stayed spread over the cell as it relaxed.", "In HSE06, DD-r²SCAN, HISS and r²SCAN the level stops moving along the line before it reaches the valence band. An excited state, which an extended curve may follow, or other motions could still take it there, so this doesn't show that holes are captured slowly.", "In HSE06, DD-r²SCAN, HISS and r²SCAN an atom moves by over 0.6 Å, so one straight vibration describes the change only roughly."]}, "run_times": ["HSE06 relaxation and search for lower electronic states in our DFT code, 4 runs (170 atoms): 25 to 42 s each on one H100.", "HSE06 in our DFT code: both charges' relaxations, the points of both curves, and the searches for lower electronic states (170 atoms): 207 s on one H100.", "HSE06 relaxation of the perfect supercell, and band edges in the primitive cell, in our DFT code (170 atoms): 19 s on one H200.", "HSE06 electron–phonon couplings with the band edges in our DFT code (170 atoms): 120 s on one H100.", "DD-r²SCAN in our DFT code: both charges' relaxations, the points of both curves, and the searches for lower electronic states (170 atoms): 314 s on one H100.", "DD-r²SCAN relaxation of the perfect supercell, and band edges in the primitive cell, in our DFT code (170 atoms): 23 s on one H200.", "HISS in our DFT code: both charges' relaxations, the points of both curves, and the searches for lower electronic states (170 atoms): 276 s on one H100.", "HISS relaxation of the perfect supercell, and band edges in the primitive cell, in our DFT code (170 atoms): 51 s on one H200.", "r²SCAN in our DFT code: both charges' relaxations, the points of both curves, and the searches for lower electronic states (170 atoms): 1,344 s on 32 vCPUs (AMD EPYC 9755).", "r²SCAN relaxation of the perfect supercell, and band edges in the primitive cell, in our DFT code (170 atoms): 30 s on 32 vCPUs (AMD EPYC)."]}